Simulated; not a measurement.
{"formula": "SrY2Se4", "space_group": "Pnma", "property": "electronic permittivity and Born charges", "method": {"name": "HSE06 perturbation theory, with the ions held, on the structure from r²SCAN+rVV10", "program": "dft", "known_error": "In our tests of HSE06 on 19 crystals without moments, the electronic permittivity was typically 2% from the measured one, and at worst 35% too low."}, "notes": ["Those differ slightly, which adds to the error of any difference between the runs, and can by itself fail a check.", "The indices and the reflectance, at normal incidence, hold well below the gap and above the vibrations, and the polarisability is by Clausius and Mossotti's relation. A single permittivity is a mean over directions, and the single index and the reflectance follow from the mean electronic permittivity. The principal indices are listed lowest first, and the birefringence is their spread.", "Tensors have x along a and y in the plane of a and b, and a Born tensor is that of the atom at its site's listed position, with a row for each direction of the field. An element's sites are numbered in the structure's order.", "The structure's stability wasn't tested in HSE06.", "The remaining notes are on the crystal's structure and ground state.", "The gap in r²SCAN+rVV10 is typically 20 to 30% too narrow, by our tests."], "caution": "Some of these results are doubtful; see the notes after them.", "values": {"electronic_permittivity": 5.98, "refractive_index": 2.45, "principal_refractive_indices": [2.409, 2.46, 2.47], "birefringence": 0.061, "reflectance_below_the_gap": 0.176, "electronic_polarisability_Å3_per_formula_unit": 28.7, "electronic_permittivity_tensor": [[5.8, 0, 0], [0, 6.1, 0], [0, 0, 6.05]], "born_charges_e": [{"site": "Sr", "mean": 2.65, "tensor": [[2.88, 0, 0], [0, 2.42, 0], [0.13, 0, 2.65]]}, {"site": "Y1", "mean": 3.8, "tensor": [[3.18, 0, -0.16], [0, 4.03, 0], [-0.04, 0, 4.18]]}, {"site": "Y2", "mean": 3.7, "tensor": [[3.3, 0, -0.4], [0, 4.24, 0], [-0.28, 0, 3.57]]}, {"site": "Se1", "mean": -2.48, "tensor": [[-2.27, 0, -0.14], [0, -2.72, 0], [0.03, 0, -2.44]]}, {"site": "Se2", "mean": -2.56, "tensor": [[-2.9, 0, -0.1], [0, -2.73, 0], [-0.12, 0, -2.03]]}, {"site": "Se3", "mean": -2.51, "tensor": [[-2.17, 0, 0.14], [0, -2.76, 0], [0, 0, -2.61]]}, {"site": "Se4", "mean": -2.6, "tensor": [[-2.01, 0, 0.51], [0, -2.47, 0], [0.59, 0, -3.32]]}]}, "structure": {"cell": {"a": 12.524, "b": 4.127, "c": 14.901}, "sites": [["Sr", "4c", 0.2409, 0.25, 0.1648], ["Y", "4c", 0.0643, 0.25, 0.3896], ["Y", "4c", 0.0826, 0.25, 0.9017], ["Se", "4c", 0.09, 0.25, 0.5782], ["Se", "4c", 0.2939, 0.25, 0.8265], ["Se", "4c", 0.3692, 0.25, 0.5298], ["Se", "4c", 0.4747, 0.25, 0.2843]], "relaxed_in": "r²SCAN+rVV10", "starting_structure": "a calculated one from the Materials Project"}, "ground_state": {"method": "r²SCAN+rVV10", "program": "dft", "energy_above_hull_meV_per_atom": 0, "magnetic_order": "none"}, "notes_on_the_results": {"notes": ["The field's k-mesh was a little too coarse. So HSE06's response is corrected by two thirds of the change that r²SCAN shows from that mesh to a converged one, since HSE06's electronic permittivity changed by about that share in our tests. Uncorrected, the mean electronic permittivity is 5.83."]}, "run_times": {"this_property": ["HSE06 single point (28 atoms, 6 k-points): 44 s on 16 vCPUs (AMD EPYC).", "HSE06 DFPT permittivity and Born charges with their ground state (28 atoms, 6 k-points): 34 min on 32 vCPUs (AMD EPYC).", "r²SCAN DFPT permittivity and Born charges with their ground state (28 atoms, 6 k-points): 3.7 min on 16 vCPUs (AMD EPYC).", "r²SCAN DFPT permittivity and Born charges with their ground state (28 atoms, 24 k-points, further k-points of its own for the field's response): 6.4 min on 4 vCPUs (Intel Xeon 6975P-C).", "Together these used 20 vCPU-hours."]}}